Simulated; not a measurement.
{"formula": "SrSn2P2", "space_group": "P-3m1", "property": "Mössbauer parameters", "of": {"nucleus": "119Sn"}, "method": {"name": "r²SCAN+rVV10", "program": "dft", "known_error": "In our tests its isomer shifts missed 27 measured ones by 0.12 mm/s on average, and its splittings were typically a quarter off, and too large for tin(II)."}, "notes": ["The parameters are for atoms at rest. Velocities are for the γ ray of 23.87 keV. The splitting has the sign of eQVzz, for the excited level's tabulated quadrupole moment Q of −132 mb (Stone, IAEA, INDC(NDS)-0833, 2021).", "The isomer shift is against CaSnO₃ or SnO₂, from the density at the nucleus by a straight line that is fitted to the measured shifts of 27 sites. How well it ranks similar crystals hasn't been tested.", "Spin–orbit coupling is left out, which can move the gradients at and beside Sn. In our tests it moved some heavy elements' by next to nothing, and Bi's in Bi₂Se₃ by over half."], "caution": "The crystal's structure or ground state is in some doubt; see the notes after the results.", "values": {"sites": {"Sn": {"isomer_shift_mm_per_s": 2.94, "quadrupole_splitting_mm_per_s": 0.83, "Vzz_1e21_V_per_m2": -10.0, "asymmetry": 0, "Vzz_axis": "along c"}}}, "structure": {"cell": {"a": 4.019, "c": 9.739}, "sites": [["Sr", "1a", 0, 0, 0], ["Sn", "2d", "1/3", "2/3", 0.3437], ["P", "2d", "1/3", "2/3", 0.7975]], "relaxed_in": "r²SCAN+rVV10", "starting_structure": "a calculated one from the Open Quantum Materials Database"}, "ground_state": {"method": "r²SCAN+rVV10", "program": "dft", "energy_above_hull_meV_per_atom": 38, "magnetic_order": "none"}, "notes_on_the_results": {"notes": ["By Löwdin's projections, Sn's valence shell holds 1.70 s and 2.04 p electrons, of which the p orbital along the axis of Vzz holds 0.81 electrons, and the two across it 0.61 each on average. These counts move charge from anions to cations, so they compare only between sites with like neighbours, and to about 0.03 electron. In our tests an imbalance of under 0.2 electron followed the gradient poorly. In a few test crystals an s electron was worth about +3.6 mm/s of shift, and a p electron −0.4.", "The remaining notes are on the crystal's structure and ground state.", "The crystal lies 38 meV per atom above another structure of this formula, one built by analogy with a form of SrSn₂As₂, in space group R-3m.", "The ground state's bands, in r²SCAN+rVV10, touch or overlap only slightly, and that functional can close a real gap."]}, "run_times": {"this_property": ["r²SCAN+rVV10 single point with electric field gradients, 2 runs (5 atoms): 6 s (1,701 k-points) and 7 s (3,087 k-points) on 16 vCPUs (AMD EPYC).", "r²SCAN+rVV10 single point (5 atoms, 735 k-points): 11 s on 4 vCPUs (AMD EPYC).", "Together these used 4.2 vCPU-minutes."]}}